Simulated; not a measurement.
{"formula": "K2(HCO3)F·H2O", "space_group": "P2_1/m", "property": "Seebeck coefficient against doping and temperature", "of": {"carriers": "holes"}, "method": {"name": "Boltzmann equation at a constant relaxation time, on HSE06's bands with spin–orbit coupling, as our own script fitted them to its levels and r²SCAN's", "program": "The DFT code and BoltzTraP2 26.3.1", "known_error": "In our only tests with gaps over 1 eV in r²SCAN, on three oxides and TiCoSb, whose gaps reach 2.2 eV, it fell short of all 14 measured coefficients, typically by a third."}, "notes": ["BoltzTraP2 interpolated the bands from 110 k-points that symmetry leaves distinct, and misses further points near the edges by about 1 meV.", "Each mass is that of one parabolic band with as many holes and the same conductivity or Seebeck coefficient.", "While one sign of carrier conducts, the coefficient depends on how the relaxation time changes with energy, and not on its length. The second set of values has scattering in proportion to the density of states, which in doped crystals missed measurements by more, nearly always falling short, and sometimes had the wrong sign.", "Doping only moves the Fermi level in the static crystal's bands, which is crude at 10²¹ per cm³. Phonon drag and polarons are left out, and whether the crystal can be so doped or so heated isn't calculated.", "The remaining notes are on the crystal's structure and ground state.", "The gap in r²SCAN is typically 20 to 30% too narrow, by our tests."], "caution": "Some of these results are doubtful; see the notes after them.", "values": {"net_doping_per_cm3": [1e+18, 1e+19, 1e+20, 1e+21], "seebeck_coefficient_microvolt_per_K": {"300 K": [819, 621, 422, 218], "600 K": [827, 629, 430, 226], "900 K": [828, 630, 431, 227]}, "seebeck_coefficient_with_scattering_by_density_of_states_microvolt_per_K": {"300 K": [833, 634, 436, 232], "600 K": [834, 635, 436, 232], "900 K": [832, 634, 435, 231]}, "seebeck_coefficient_by_axis_microvolt_per_K": {"best conducting": {"300 K": [818, 620, 421, 217], "600 K": [825, 626, 427, 223], "900 K": [826, 627, 428, 224]}, "second": {"300 K": [834, 635, 437, 240], "600 K": [858, 660, 461, 259], "900 K": [853, 655, 456, 253]}, "third": {"300 K": [810, 612, 413, 211], "600 K": [825, 626, 428, 224], "900 K": [830, 631, 432, 229]}}, "conductivity_over_relaxation_time_1e18_per_ohm_m_s": {"300 K": [0.002, 0.02, 0.2, 1.9], "600 K": [0.0014, 0.014, 0.14, 1.4], "900 K": [0.0011, 0.011, 0.11, 1.0]}, "conductivity_over_relaxation_time_by_axis_1e18_per_ohm_m_s": {"best conducting": {"300 K": [0.0054, 0.054, 0.54, 5.3], "600 K": [0.0039, 0.039, 0.38, 3.7], "900 K": [0.0028, 0.028, 0.28, 2.7]}, "second": {"300 K": [0.00036, 0.0036, 0.036, 0.35], "600 K": [0.00032, 0.0032, 0.032, 0.32], "900 K": [0.00028, 0.0028, 0.028, 0.27]}, "third": {"300 K": [0.00019, 0.0019, 0.019, 0.18], "600 K": [0.00013, 0.0013, 0.013, 0.13], "900 K": [9.9e-05, 0.00099, 0.0099, 0.093]}}, "fermi_level_below_the_valence_band_top_eV": {"300 K": [-0.21, -0.15, -0.09, -0.02], "600 K": [-0.44, -0.32, -0.2, -0.08], "900 K": [-0.68, -0.5, -0.32, -0.14]}, "conductivity_mass_in_electron_masses": {"300 K": [14, 14, 14, 14], "600 K": [20, 20, 20, 21], "900 K": [26, 26, 26, 28]}, "seebeck_mass_in_electron_masses": {"300 K": [12, 12, 12, 11], "600 K": [6.6, 6.6, 6.6, 6.0], "900 K": [4.4, 4.4, 4.4, 4.0]}, "highest_power_factor_over_relaxation_time_1e10_W_per_m_K2_s": {"300 K": 9.3, "600 K": 7.0, "900 K": 5.2}, "doping_at_that_power_factor_per_cm3": {"300 K": 1e+21, "600 K": 1e+21, "900 K": 1e+21}, "seebeck_coefficient_at_that_power_factor_microvolt_per_K": {"300 K": 218, "600 K": 226, "900 K": 227}, "gap_of_these_bands_eV": 6.82}, "structure": {"cell": {"a": 5.431, "b": 7.152, "c": 7.443, "beta": 105.36}, "sites": [["K", "4f", 0.2048, 0.0033, 0.2657], ["H", "2e", 0.2881, 0.25, 0.8562], ["H", "2e", 0.291, 0.25, 0.6465], ["H", "2e", 0.6881, 0.25, 0.3901], ["C", "2e", 0.6902, 0.25, 0.1292], ["O", "2e", 0.1764, 0.25, 0.7279], ["O", "2e", 0.4503, 0.25, 0.0876], ["O", "2e", 0.8166, 0.25, 0.3141], ["O", "2e", 0.8313, 0.25, 0.0203], ["F", "2e", 0.5022, 0.25, 0.5103]], "relaxed_in": "r²SCAN", "starting_structure": "a measured one from the Crystallography Open Database"}, "ground_state": {"method": "r²SCAN", "program": "dft", "energy_above_hull_meV_per_atom": 0, "magnetic_order": "none"}, "notes_on_the_results": {"notes": ["The holes are so heavy that they may hop rather than move in bands, which the calculation assumes.", "The bands are r²SCAN's, corrected by a fit to HSE06's own levels at 39 k-points. Near the edges the fit misses a point that is left out of it by about 1 meV, on average.", "The bands have a gap of 6.82 eV, against a gap of 5.58 eV in r²SCAN with spin–orbit coupling.", "Within 0.3 eV of their top, the valence bands have maxima at the zone-boundary point k = (0, 0, 0.5) (one valley) and at the zone-boundary point k = (0, 0.5, 0) (one valley). Here k is in the reciprocal axes of the conventional cell. Valleys with a barrier of under 15 meV between them count as one.", "The values without an axis are for grains of all orientations side by side. In so low a symmetry the axes are the conductivity's principal ones, which are found anew at each doping and temperature. It can conduct under 5% as well along the third as it does at best, so the coefficient there is of little use.", "The highest power factor is sought among the dopings of 10¹⁷ to 10²¹ per cm³ that give the coefficient the carriers' own sign, and leave the Fermi level within 0.5 eV of the gap. At 300, 600 and 900 K it is still rising at one of those limits."]}, "run_times": {"this_property": ["r²SCAN+SOC single point with band energies, 4 runs (22 atoms, 36 k-points): from 15 s (bands at 18 k-points) to 25 s (bands at 78 k-points) on 16 vCPUs, summing to 78 s.", "Gaussian-process model of a hybrid's correction to the bands, 3 runs: 1 to 2 s each on 4 vCPUs (AMD EPYC), summing to 4 s.", "HSE06+SOC single point with band energies, 2 runs (22 atoms, 20 k-points, light settings): 83 s (bands at 12 k-points) and 2.7 min (bands at 18 k-points) on 16 vCPUs (Intel Xeon).", "BoltzTraP2, band interpolation and Boltzmann transport (22 atoms, 10 bands, 110 irreducible k-points): 5 s on 4 vCPUs (AMD EPYC).", "BoltzTraP2, band interpolation and search for valleys (22 atoms, 10 bands, 110 irreducible k-points): 3 s on 4 vCPUs (AMD EPYC).", "Together these used 87 vCPU-minutes."]}}